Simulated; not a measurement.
{"formula": "PbNb5Se8", "space_group": "C2/m", "property": "magnetic moments under pressure", "method": {"name": "r²SCAN, from cells of slightly less and more volume with the shape and atoms relaxed, at 0 K", "program": "dft", "known_error": "In our tests of r²SCAN on three strongly magnetic metals, the net moment's fall with pressure was within 12% of the measured one in two of them, but three times too small in YFe₂, and in 29 crystals whose d ln m/d ln V was 1 or more, another meta-GGA found no magnetic order in half, and typically differed by a factor of two in the rest."}, "notes": ["The values leave out spin–orbit coupling."], "caution": "The crystal's structure or ground state is in some doubt; see the notes after the results.", "values": {"log_moment_slope_with_log_volume": null, "hydrostatic_bulk_modulus_GPa": 70.3}, "structure": {"cell": {"a": 18.684, "b": 3.468, "c": 9.39, "beta": 103.35}, "sites": [["Pb", "2a", 0, 0, 0], ["Nb", "2d", 0, 0.5, 0.5], ["Nb", "4i", 0.1404, 0, 0.5016], ["Nb", "4i", 0.2128, 0, 0.8727], ["Se", "4i", 0.0692, 0, 0.698], ["Se", "4i", 0.2599, 0, 0.34], ["Se", "4i", 0.3492, 0, 0.9921], ["Se", "4i", 0.4147, 0, 0.6898]], "relaxed_in": "r²SCAN", "starting_structure": "a calculated one from the Materials Project"}, "ground_state": {"method": "r²SCAN", "program": "dft", "energy_above_hull_meV_per_atom": 87, "magnetic_order": "ferromagnetic", "kind_of_order_is_decided_in_this_method": false}, "notes_on_the_results": {"notes": ["With 2% less and more volume (steps of 0.02 in ln V), and the shape and atoms relaxed, in the same magnetic order, the pressure changes by +1.52 and −1.30 GPa, which is a bulk modulus of 70.3 GPa. Each 1% of volume changes a by 0.41%, b by 0.26% and c by 0.36%, and the angles too.", "The moments are too weak for a slope, at 0.024 μB per atom. From the squeezed cell to the stretched one, the integral of the spin density's size is 0.020, 0.024 and 0.028 μB per atom.", "The remaining notes are on the crystal's structure and ground state.", "The magnetic order is undecided, since the lowest states are too close to rank with confidence. DFT often gives a metal weak moments that the real one lacks, so this one's may not be real."]}, "run_times": {"this_property": ["r²SCAN relaxation in a fixed cell, 9 runs (14 atoms, 360 k-points, spin-polarised): from 97 s to 4.5 min (both of those: 6 steps) on 16 vCPUs, summing to 23 min."]}}